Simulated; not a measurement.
{"material": "ZrO2 with Ce on 12.5% of the cation sites, with the dopants filling adjacent cation planes in turn, normal to the polar phase's b axis, stress-free", "series": ["ZrO2 with 4 Ce on cation sites, in a cell of 32 formula units, stress-free: the dopants' arrangement changes", "ZrO2 with 4 X on cation sites, in a cell of 32 formula units, with the dopants filling adjacent cation planes in turn, normal to the polar phase's b axis, stress-free: the element X changes", "ZrO2 with n Ce on cation sites, in a cell of 32 formula units, with the dopants filling adjacent cation planes in turn, normal to the polar phase's b axis, stress-free: the number n changes"], "method": "Plane-wave PAW DFT in our DFT code, with static nuclei, in a neutral periodic cell of 32 formula units, Zr28Ce4O64. Structures were searched with the learned potential PET-MAD, which also proposed the steps, and relaxed on r²SCAN+rVV10's forces at the k-point (¼, ¼, ¼). Values in r²SCAN, PBEsol and LDA are each relaxed again in that functional, on its own lattice, and HSE06's are single points on the r²SCAN+rVV10 structures. Energies, gaps and charges are taken on four k-points that include Γ, after a search for lower electronic states, which also tries spin in the main method, and in the others if the gap is narrow. A gap is between the last filled and the first empty level there, a defect's included. The smooth cutoff is centred at 570 eV, or 510 eV in HSE06. The cell's edges are free and its angles held, but for the monoclinic phase's own. The polar phase's long axis is a, its polar and spacer layers alternate along b, and its polar axis is c. Space groups are those of the pure oxides. Each phase was tested for a plateau by relaxing its atoms further, towards 0.001 eV/Å, and then its cell if they moved, and any fall of over 0.5 meV per formula unit was kept. Coordinations are Hoppe's effective ones, with their weighted bond lengths. The search for the tetragonal phase leans against forms in which Hf and Zr lose their eighth bond, and of two searches for a sevenfold phase, one that keeps it whole is preferred to one that half collapses. Two cells' levels are lined up by the mean electrostatic potential at their O atoms. There is no vibrational, surface or interface energy.", "known_errors": ["The checks against measurements give mean differences, for r²SCAN+rVV10 unless another method is named. Our marks were set beforehand. A value's is in brackets, and changes between compositions or stresses have to be within 50% of their size, with 80% going the right way.", "The polar phase's lattice constants, against measured ones of HfO2 with Ce, Y or Zr and of ZrO2: 0.6% off on 16 values (mark 1%). This met our marks.", "The HSE06 gap, against a film of Hf0.5Zr0.5O2: 6% too high on 1 value (mark 10%). This met our marks.", "The tetragonal phase's energy over the monoclinic's at 0 K, against the heats of that change in hot HfO2 and ZrO2: 28% too high on 2 values (mark 30%); the change is 98% off. This missed our marks.", "Whether the dopants with which one lab found a high remanent polarisation (Y, La, Sr, Ba, Nd, Sm and Er) favour polar over monoclinic HfO2, at 6.25%, more than those with a low one (Al, Ga, In, Mg, Co and Ni): 42 of 42 pairs go the right way. This met our marks. The order within either group wasn't tested.", "Which way HfO2's phases move with more Y, Sr, Ba, Mg or Ce, against experiment: 5 of 6 go the right way. This met our marks. The wrong one is Mg's.", "Other dopants weren't checked, nor the effects of vacancies or strain.", "VASP's r²SCAN+rVV10 differs by 6% on 23 energies (of 36 meV per formula unit on average).", "In undoped crystals, on 33 energies (of 47 meV per formula unit on average), the differences from the RPA are 6% for r²SCAN+rVV10, 33% for r²SCAN, 13% for PBEsol, 35% for LDA and 50% for HSE06.", "A doped cell's stress-free phases are searched twice, the second time harder. So a lower form may remain.", "Another quasi-random arrangement of the dopants changed 84 energies between phases by 24% on average, and 28 meV per formula unit at most."], "doubts": ["Some of these results are doubtful; see the notes after them."], "energy_over_the_polar_phase_meV_per_formula_unit": {"monoclinic (P2₁/c)": {"r²SCAN+rVV10": -6.6, "PBEsol": -24.6, "LDA": -9.5, "HSE06": -32.2, "methods_agree_on_the_sign": "yes among these, but there is no value in r²SCAN"}, "antipolar orthorhombic (Pbca)": {"r²SCAN+rVV10": -6.4, "r²SCAN": -2.4, "PBEsol": -3.6, "LDA": -4.8, "HSE06": 0.9, "methods_agree_on_the_sign": "too close to tell"}, "tetragonal (P4₂/nmc)": {"r²SCAN+rVV10": 5.7, "r²SCAN": 11.1, "PBEsol": 3.0, "LDA": -14.7, "HSE06": 13.0, "methods_agree_on_the_sign": "no"}}, "lowest_of_these": {"r²SCAN+rVV10": "monoclinic or antipolar (within 2 meV)", "PBEsol": "monoclinic", "LDA": "tetragonal", "HSE06": "monoclinic"}, "changes": {"from": "ZrO2 with Ce on 12.5% of the cation sites, stress-free", "the polar phase's own energy, in meV per formula unit": {"r²SCAN+rVV10": -2.3, "r²SCAN": -2.3, "PBEsol": -2.3, "LDA": -2.9, "HSE06": -2.1, "methods_agree_on_the_sign": "yes"}, "the monoclinic (P2₁/c) phase's energy over the polar phase's, in meV per formula unit": {"r²SCAN+rVV10": 0.7, "PBEsol": 3.0, "LDA": 2.3, "HSE06": 10.5, "methods_agree_on_the_sign": "too close to tell among these, but there is no value in r²SCAN"}, "the antipolar orthorhombic (Pbca) phase's energy over the polar phase's, in meV per formula unit": {"r²SCAN+rVV10": -1.8, "r²SCAN": -1.8, "PBEsol": -1.7, "LDA": -1.4, "HSE06": -1.0, "methods_agree_on_the_sign": "too close to tell"}, "the tetragonal (P4₂/nmc) phase's energy over the polar phase's, in meV per formula unit": {"r²SCAN+rVV10": -1.5, "r²SCAN": -2.1, "PBEsol": -1.1, "LDA": 1.4, "HSE06": -1.8, "methods_agree_on_the_sign": "too close to tell"}, "the polar phase's gap, in eV": {"r²SCAN+rVV10": 0.04, "r²SCAN": 0.03, "PBEsol": 0.03, "LDA": 0.04, "HSE06": 0.02, "methods_agree_on_the_sign": "too close to tell"}, "the polar phase's last filled and first empty levels, in eV": {"HSE06": [0.0, 0.03]}}, "phases": {"polar orthorhombic (Pca2₁)": {"search": "PET-MAD relaxed 51 starts, of which 51 kept this phase, and r²SCAN+rVV10 refined 2.", "r²SCAN+rVV10": {"a_b_c_A": [5.302, 5.115, 5.142], "volume_per_cation_site_A3": 34.87, "by_element": {"Ce": {"coordination": 6.9, "bond_A": 2.28, "bader_charge_e": 2.42}, "Zr": {"coordination": 6.7, "bond_A": 2.149, "bader_charge_e": 2.69}, "O": {"coordination": 3.4, "bond_A": 2.161, "bader_charge_e": -1.33}}, "mean_anion_shifts_from_fluorite_A": {"tetragonal_along_a": 0.339, "polar_along_c": 0.257, "antipolar_along_c": 0.254}, "rms_shift_from_the_pure_phase_A": 0.12}, "r²SCAN": {"a_b_c_A": [5.319, 5.127, 5.156]}, "PBEsol": {"a_b_c_A": [5.285, 5.104, 5.13]}, "LDA": {"a_b_c_A": [5.237, 5.07, 5.094]}, "gap_eV": {"r²SCAN+rVV10": 2.34, "r²SCAN": 2.3, "PBEsol": 2.06, "LDA": 2.12, "HSE06": 3.89}}, "monoclinic (P2₁/c)": {"search": "PET-MAD relaxed 75 starts, of which 75 kept this phase, and r²SCAN+rVV10 refined 4.", "r²SCAN+rVV10": {"a_b_c_A": [5.304, 5.179, 5.278], "angles_deg": [90.0, 90.0, 98.5], "volume_per_cation_site_A3": 35.84, "by_element": {"Ce": {"coordination": 6.7, "bond_A": 2.263, "bader_charge_e": 2.4}, "Zr": {"coordination": 6.7, "bond_A": 2.148, "bader_charge_e": 2.68}, "O": {"coordination": 3.4, "bond_A": 2.16, "bader_charge_e": -1.32}}}, "PBEsol": {"a_b_c_A": [5.329, 5.187, 5.25], "angles_deg": [90.0, 90.0, 99.2]}, "LDA": {"a_b_c_A": [5.258, 5.14, 5.224], "angles_deg": [90.0, 90.0, 99.0]}, "gap_eV": {"r²SCAN+rVV10": 2.41, "PBEsol": 2.16, "LDA": 2.19, "HSE06": 3.96}, "last_filled_and_first_empty_levels'_shifts_from_the_polar_phase_eV": {"HSE06": [-0.03, 0.04]}}, "antipolar orthorhombic (Pbca)": {"search": "PET-MAD relaxed 51 starts, of which 51 kept this phase, and r²SCAN+rVV10 refined 2.", "r²SCAN+rVV10": {"a_b_c_A": [5.291, 5.093, 5.135], "volume_per_cation_site_A3": 34.6, "by_element": {"Ce": {"coordination": 6.8, "bond_A": 2.274, "bader_charge_e": 2.41}, "Zr": {"coordination": 6.8, "bond_A": 2.154, "bader_charge_e": 2.69}, "O": {"coordination": 3.4, "bond_A": 2.163, "bader_charge_e": -1.33}}}, "r²SCAN": {"a_b_c_A": [5.3, 5.107, 5.151]}, "PBEsol": {"a_b_c_A": [5.276, 5.084, 5.124]}, "LDA": {"a_b_c_A": [5.236, 5.049, 5.085]}, "gap_eV": {"r²SCAN+rVV10": 2.45, "r²SCAN": 2.4, "PBEsol": 2.17, "LDA": 2.24, "HSE06": 4.02}, "last_filled_and_first_empty_levels'_shifts_from_the_polar_phase_eV": {"HSE06": [-0.11, 0.02]}}, "tetragonal (P4₂/nmc)": {"search": "PET-MAD relaxed 51 starts, of which 51 kept this phase, and r²SCAN+rVV10 refined 2.", "r²SCAN+rVV10": {"a_b_c_A": [5.232, 5.128, 5.131], "volume_per_cation_site_A3": 34.42, "by_element": {"Ce": {"coordination": 7.8, "bond_A": 2.303, "bader_charge_e": 2.42}, "Zr": {"coordination": 6.6, "bond_A": 2.157, "bader_charge_e": 2.69}, "O": {"coordination": 3.4, "bond_A": 2.175, "bader_charge_e": -1.33}}, "rms_shift_from_the_pure_phase_A": 0.09, "share_of_Hf_and_Zr_with_eight_bonds_of_those_that_vacancies_allow": 1}, "r²SCAN": {"a_b_c_A": [5.26, 5.139, 5.142]}, "PBEsol": {"a_b_c_A": [5.205, 5.113, 5.118]}, "LDA": {"a_b_c_A": [5.139, 5.076, 5.08]}, "gap_eV": {"r²SCAN+rVV10": 2.62, "r²SCAN": 2.57, "PBEsol": 2.34, "LDA": 2.4, "HSE06": 4.12}, "last_filled_and_first_empty_levels'_shifts_from_the_polar_phase_eV": {"HSE06": [-0.17, 0.06]}}, "non-polar orthorhombic (Pbcn)": {"search": "PET-MAD relaxed 51 starts, of which 44 kept this phase, and r²SCAN+rVV10 refined 4.", "not_found": "In r²SCAN+rVV10 it relaxed to a structure nearer to the tetragonal phase. It ended 0.09 Å rms from the pure tetragonal phase, with 0 atoms over 0.7 Å from its sites, and 5% of the way to the polar phase. That end lies at +5.7 meV per formula unit from the polar phase."}}, "r²SCAN+rVV10_structure_of_the_polar_phase": {"cell_A": [[10.604, 0.0, 0.0], [0.0, 10.231, 0.0], [0.0, 0.0, 10.285]], "fractional_positions": {"Ce": "0.0038 0.0020 0.0114; 0.0101 0.0018 0.5019; 0.2439 0.0021 0.7586; 0.7403 0.0006 0.7556", "Zr": "0.9864 0.2483 0.2551; 0.9883 0.2479 0.7533; 0.0164 0.5103 0.9982; 0.0172 0.5077 0.4981; 0.9849 0.7367 0.2465; 0.9826 0.7327 0.7432; 0.2384 0.0110 0.2519; 0.2635 0.2474 0.0027; 0.2648 0.2420 0.5013; 0.2352 0.5089 0.2498; 0.2361 0.5086 0.7487; 0.2688 0.7389 0.0010; 0.2680 0.7384 0.4955; 0.5120 0.0120 0.0029; 0.5162 0.0095 0.4969; 0.4848 0.2440 0.2515; 0.4871 0.2457 0.7498; 0.5145 0.5100 0.9986; 0.5153 0.5073 0.4975; 0.4851 0.7454 0.2492; 0.4845 0.7385 0.7452; 0.7333 0.0113 0.2485; 0.7626 0.2512 0.0035; 0.7630 0.2454 0.5028; 0.7319 0.5092 0.2475; 0.7342 0.5087 0.7467; 0.7633 0.7387 0.9964; 0.7635 0.7376 0.4906", "O": "0.1365 0.1467 0.1308; 0.1212 0.1497 0.3736; 0.1335 0.1512 0.6268; 0.1190 0.1529 0.8795; 0.0675 0.4123 0.1785; 0.1841 0.4102 0.4285; 0.0676 0.4135 0.6800; 0.1837 0.4139 0.9296; 0.1365 0.6443 0.1244; 0.1146 0.6422 0.3731; 0.1367 0.6412 0.6218; 0.1138 0.6449 0.8738; 0.0735 0.9074 0.1979; 0.1909 0.9064 0.4289; 0.0729 0.8986 0.6844; 0.1732 0.8996 0.9420; 0.3845 0.1108 0.1298; 0.3663 0.1079 0.3780; 0.3917 0.1132 0.6237; 0.3709 0.1188 0.8842; 0.3180 0.3452 0.1791; 0.4321 0.3433 0.4269; 0.3175 0.3426 0.6799; 0.4309 0.3496 0.9269; 0.3862 0.6093 0.1238; 0.3662 0.6070 0.3722; 0.3864 0.6012 0.6229; 0.3661 0.6101 0.8732; 0.3226 0.8451 0.1725; 0.4343 0.8419 0.4231; 0.3234 0.8306 0.6669; 0.4203 0.8544 0.9126; 0.6339 0.1459 0.1266; 0.6129 0.1432 0.3743; 0.6321 0.1481 0.6228; 0.6121 0.1473 0.8804; 0.5674 0.4087 0.1747; 0.6818 0.4089 0.4251; 0.5683 0.4100 0.6758; 0.6814 0.4131 0.9263; 0.6351 0.6464 0.1257; 0.6135 0.6420 0.3734; 0.6360 0.6431 0.6233; 0.6138 0.6454 0.8744; 0.5682 0.9111 0.1794; 0.6826 0.9074 0.4208; 0.5667 0.9021 0.6685; 0.6674 0.9033 0.9373; 0.8789 0.1209 0.1345; 0.8574 0.1156 0.3749; 0.8860 0.1212 0.6293; 0.8632 0.1243 0.8809; 0.8193 0.3506 0.1771; 0.9341 0.3429 0.4302; 0.8181 0.3473 0.6781; 0.9324 0.3491 0.9297; 0.8837 0.6121 0.1188; 0.8650 0.6021 0.3688; 0.8832 0.6039 0.6187; 0.8649 0.6063 0.8704; 0.8297 0.8562 0.1556; 0.9239 0.8330 0.4094; 0.8325 0.8435 0.6479; 0.9067 0.8480 0.8957"}}, "notes_on_the_results": {"doubts": ["In r²SCAN, the monoclinic phase distorted past our own limits for counting it as that phase. It ended 0.20 Å rms from the pure monoclinic phase, with 3 atoms over 0.7 Å from its sites, and 26% of the way to the tetragonal phase."]}, "run_times": ["one phase's search with PET-MAD, and its r²SCAN+rVV10 relaxations in our DFT code, 10 runs (96 atoms): 164 to 1,164 s each on 8 vCPUs (AMD EPYC, Intel Xeon).", "tighter r²SCAN+rVV10 relaxations of the phases in our DFT code, 4 runs (96 atoms): 48 to 174 s each on 8 vCPUs (AMD EPYC, Intel Xeon).", "r²SCAN+rVV10 single points in our DFT code, with a search for lower electronic states and Bader charges (96 atoms): 1,830 s on 8 vCPUs (AMD EPYC).", "the phases, bands and saddle relaxed again in r²SCAN, in our DFT code, with steps from PET-MAD (96 atoms): 1,370 s on 8 vCPUs (AMD EPYC).", "tighter r²SCAN relaxations of the phases in our DFT code (96 atoms): 429 s on 8 vCPUs (Intel Xeon).", "r²SCAN single points in our DFT code, with a search for lower electronic states (96 atoms): 1,471 s on 8 vCPUs (Intel Xeon).", "the phases, bands and saddle relaxed again in PBEsol, in our DFT code, with steps from PET-MAD (96 atoms): 1,614 s on 8 vCPUs (Intel Xeon).", "tighter PBEsol relaxations of the phases in our DFT code (96 atoms): 212 s on 8 vCPUs (Intel Xeon).", "PBEsol single points in our DFT code, with a search for lower electronic states (96 atoms): 370 s on 8 vCPUs (AMD EPYC).", "the phases, bands and saddle relaxed again in LDA, in our DFT code, with steps from PET-MAD (96 atoms): 1,045 s on 8 vCPUs (AMD EPYC).", "tighter LDA relaxations of the phases in our DFT code (96 atoms): 388 s on 8 vCPUs (Intel Xeon).", "LDA single points in our DFT code, with a search for lower electronic states (96 atoms): 444 s on 8 vCPUs (AMD EPYC).", "HSE06 single points in our DFT code, with a search for lower electronic states (96 atoms): 87 s on one H100."]}